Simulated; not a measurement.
{"formula": "MnZn3", "space_group": "P6_3/mmc", "property": "magnetocrystalline anisotropy and orbital moments", "method": {"name": "r²SCAN with spin–orbit coupling, in the projected form, by second variation, summed by tetrahedra", "program": "dft", "known_error": "On 20 ferromagnetic metals in our tests, given their measured structures and orders, it had the measured easy direction for 16 and the anisotropy constant within a factor of two for 10, but another order can reverse its sign. r²SCAN has no unique form for spins that can tilt. On 60 random magnets with small cells, in the DFT code but with smearing, older PAW data and coarser k-meshes, the spin–orbit part in its multicollinear form, which we trust less, differed from the projected form's by a median of 21%, and had the other sign for 6. In the projected form, second variation came within 10% of self-consistent runs for 56 of the 58 of those that had both."}, "notes": ["The anisotropy is for 0 K, and includes the dipolar energy. We haven't tested the orbital moments against measurements.", "The remaining notes are on the crystal's structure and ground state.", "r²SCAN can give a metal moments that are too large, or that the real one lacks, and can choose the wrong order."], "structure": {"cell": {"a": 5.474, "c": 4.309}, "sites": [["Mn", "2c", "1/3", "2/3", 0.25], ["Zn", "6h", 0.8331, 0.6662, 0.25]], "relaxed_in": "r²SCAN", "starting_structure": "a calculated one from the Open Quantum Materials Database"}, "values": {"anisotropy_constant_MJ_per_m3": -0.051, "anisotropy_energy_meV_per_magnetic_atom": -0.018, "easy_plane_at_right_angles_to": "c", "direction_is_clear_of_the_k_point_error": true, "field_that_turns_it_out_of_the_plane_T": 0.18, "spin_magnetisation_T": 0.73, "orbital_moments_μB": {"spins along c": {"Mn": 0.011}, "spins along a": {"Mn": 0.009}}}, "ground_state": {"method": "r²SCAN", "program": "dft", "energy_above_hull_meV_per_atom": 0, "magnetic_order": "ferromagnetic"}, "notes_on_the_results": {"notes": ["Spin–orbit coupling is added to the collinear state by second variation. In r²SCAN the spin moments within atomic spheres are Mn 3.70, Zn −0.06 μB.", "The spins lie in the plane at right angles to c. Along c they cost 0.0178 meV per magnetic atom more, so K = −0.051 MJ/m³, to within about 0.009 from the k-points and how they are summed.", "In meV per magnetic atom, the energy along a less that along c is made of −0.0296 from spin–orbit coupling in second variation with smearing, +0.0013 from removing the smearing and +0.0105 from the dipolar fields between the atoms (without a sample's shape). Half the change in each element's spin–orbit energy is Mn −0.0035, Zn −0.0264. That splits what two elements cause together equally between them, and would add up to the first part if second order were exact.", "Orbital moments are means over a site's atoms, projected on orthogonalised (Löwdin) atomic orbitals, in second variation, and positive where parallel to the atom's spin.", "As a magnet it has no easy axis, and so no magnetic hardness.", "The dipolar part is summed over the spin density of the run without spin–orbit coupling. It leaves out each atom's field on itself, taking an atom to be all the points that lie nearest to it. With touching spheres as the atoms, it would be +0.0109 meV per magnetic atom, in place of +0.0105.", "In its projected form, r²SCAN sees the spin density only along the direction that is being tested, so a tilt of the spins away from that direction has no exchange field.", "The finest k-mesh has 3,528 points. The directions' energies are summed on it by tetrahedra, which have no smearing but converge more slowly with the k-mesh. The density, the spin and orbital moments and the elements' shares have a Gaussian smearing of 0.1 eV. The PAW data and the cutoff, of 528 eV, are the defaults of the DFT code."]}, "run_times": {"this_property": ["r²SCAN single point (8 atoms, 441 k-points, spin-polarised): 13 s on 4 vCPUs (Intel Xeon).", "NumPy and SciPy, dipolar sum over the spin density: 4 s on 4 vCPUs (Intel Xeon).", "r²SCAN single point with force-theorem magnetic anisotropy, continued from the converged state (8 atoms, 441 k-points, 3,528-point k-mesh for the non-self-consistent bands, spin-polarised): 2.3 min on 4 vCPUs (Intel Xeon).", "Together these used 10 vCPU-minutes."]}}